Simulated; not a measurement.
{"formula": "Ba8As2P3", "space_group": "Cmmm", "property": "orbital make-up of the electronic states", "method": {"name": "r²SCAN+rVV10, with Löwdin's projections of the states", "program": "our DFT code", "known_error": "In our tests on 61 crystals, our DFT code and VASP agreed within 0.05 eV on a centre and 1 point on a share nine times in ten, but another choice of orbitals often changes a share by 10 to 60% of itself, and typically moves a centre by 0.1 eV, or by 0.3 for an early metal's d and 0.7 for a metal's p."}, "notes": ["Our DFT code projects the states on free atoms' orbitals, made orthogonal by Löwdin's method, and our own script averages over energy, so counts and shares are approximate.", "A shell's centre is the mean energy of the middle 80% of its filled states, over all its element's atoms, and its marks are the means around their 10% and 90% points. Its count includes its share of the bonds, so a formally empty shell has one too.", "Energies are from the Fermi level, and states are counted down to −17 eV. A shell may have gaps between its marks, so its centre is a mean and needn't be a level. Weight in a distant band can pull a mark far out, and the centre too.", "Densities of states are of both spins, and are converged to about 5%, except beside narrow peaks and in dips. Those at the Fermi level are averaged over about 0.1 eV, so beside a steep edge they take in its tail.", "The rest of the states lies in shells that aren't named, such as most elements' outer s, or in no orbital, as between the atoms. Most metals' empty p shells aren't projected on, so their neighbours' counts and shares take in part of that weight.", "The empty d shell of Ba is projected on for the shares, and not for the counts.", "The d shell of Ba is wide enough to take in part of the neighbours' states, so its weight at the Fermi level can be too high.", "These states are calculated without spin–orbit coupling, which would split Ba 5p."], "caution": "The crystal's structure or ground state is in some doubt; see the notes after the results.", "values": {"filled_shells": {"Ba 5p": {"electrons_per_atom": 6.0, "centre_eV": -14.27, "lower_mark_eV": -14.8, "upper_mark_eV": -13.8}, "As 4s": {"electrons_per_atom": 1.8, "centre_eV": -9.89, "lower_mark_eV": -10.6, "upper_mark_eV": -9.7}, "As 4p": {"electrons_per_atom": 4.9, "centre_eV": -1.95, "lower_mark_eV": -2.7, "upper_mark_eV": -1.3}, "P 3p": {"electrons_per_atom": 4.9, "centre_eV": -2.02, "lower_mark_eV": -2.8, "upper_mark_eV": -1.2}}, "states_at_the_fermi_level_per_eV_per_atom": 0.19, "mean_states_per_eV_per_atom_in_ranges_from_the_fermi_level": {"−1.5 to 0 eV": 0.36, "−0.3 to 0 eV": 0.17, "0 to 0.3 eV": 0.34, "0 to 1.5 eV": 0.62}, "shares_at_the_fermi_level_percent": {"Ba 5d": 71, "P 3p": 7, "As 4p": 6, "the rest": 16}, "states_at_the_fermi_level_per_eV_per_atom_of_its_element": {"Ba 5d": 0.22, "As 4s": 0.003, "As 4p": 0.073, "P 3p": 0.061}}, "structure": {"cell": {"a": 11.109, "b": 15.706, "c": 5.493}, "sites": [["Ba", "4i", 0, 0.1259, 0], ["Ba", "4i", 0, 0.3894, 0], ["Ba", "8q", 0.2309, 0.3802, 0.5], ["As", "4j", 0, 0.2378, 0.5], ["P", "2c", 0.5, 0, 0.5], ["P", "4g", 0.2293, 0, 0]], "relaxed_in": "r²SCAN+rVV10", "starting_structure": "a calculated one from the Alexandria database"}, "ground_state": {"method": "r²SCAN+rVV10", "program": "our DFT code", "energy_above_hull_meV_per_atom": 45, "magnetic_order": "ferromagnetic"}, "notes_on_the_results": {"notes": ["Within 1.5 eV of the Fermi level the density of states, per eV and atom and averaged over about 0.1 eV, is highest (1.23) at the upper end of that range. Unaveraged, it is under 0.002, as in a gap or a very light band, from about −0.94 to −0.69 eV.", "The remaining notes are on the crystal's structure and ground state.", "DFT often gives a metal weak moments that the real one lacks, so this one's may not be real."]}, "run_times": {"this_property": ["Our DFT code, r²SCAN+rVV10 single point with density of states, 2 runs (13 atoms, 112 k-points, 768-point k-mesh for the density of states, spin-polarised): 2.1 to 2.4 min each on 16 vCPUs (AMD EPYC).", "Of these, the runs added for the analysis of the shells (methods run: r²SCAN+rVV10) used 33 vCPU-minutes.", "Of these, the runs added for the analysis of the Fermi level (methods run: r²SCAN+rVV10) used 39 vCPU-minutes.", "A calculation may also rest on runs that weren't added for it."]}}